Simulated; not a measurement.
{"formula": "Sr3TiTa2O9", "space_group": "C2/m", "property": "plasma frequency and Fermi velocity", "method": {"name": "r²SCAN+U (U = 1.4 eV on Ti)", "program": "The DFT code and BoltzTraP2 26.3.1", "known_error": "In our tests on 28 metals, its plasma frequencies missed the measured ones by 13% in the median and were mostly too high, most of all in the magnets Fe and FeSn, at 1.7 and 2.6 times the measured."}, "notes": ["BoltzTraP2 interpolated the bands from 722 irreducible k-points. The sums over the Fermi surface are at 300 K, without spin–orbit coupling, averaged over magnetic domains. The plasma frequency is Drude's, unscreened. All electrons are taken to have one mean free path λ, which isn't calculated. Correlations that make electrons heavier are left out.", "These figures depend on the U, and this method can leave a real Mott insulator metallic.", "These are the figures of the magnetic order that is given, and can change much with that order.", "The remaining notes are on the crystal's structure and ground state.", "r²SCAN+U can choose the wrong magnetic order, or give one to a crystal that really has none.", "A U can give moments to a compound with one d electron that really has none, as it does the metal SrVO₃, and VO₂, whose ions really pair.", "With a U, an order of the d orbitals can distort a crystal far more than it really does."], "caution": "The crystal's structure or ground state is in some doubt; see the notes after the results.", "values": {"plasma_frequency_eV": 2.5, "rms_fermi_velocity_1e5_m_per_s": 4.68, "resistivity_times_mean_free_path_1e-16_ohm_m2": 38.0, "lowest_plasma_frequency_eV": 2.05, "highest_plasma_frequency_eV": 3.22, "resistivity_times_mean_free_path_along_best_axis_1e-16_ohm_m2": 23.9, "resistivity_times_mean_free_path_along_worst_axis_1e-16_ohm_m2": 54.5}, "structure": {"cell": {"a": 9.803, "b": 5.682, "c": 6.958, "beta": 90.45}, "sites": [["Sr", "2a", 0, 0, 0], ["Sr", "4i", 0.333, 0, 0.3398], ["Ti", "2c", 0, 0, 0.5], ["Ta", "4i", 0.3332, 0, 0.8274], ["O", "2b", 0, 0.5, 0], ["O", "4e", 0.25, 0.25, 0], ["O", "4i", 0.1645, 0, 0.6705], ["O", "8j", 0.0872, 0.2531, 0.3308]], "relaxed_in": "r²SCAN+U (U = 1.4 eV on Ti)", "starting_structure": "a calculated one from the Alexandria database"}, "ground_state": {"method": "r²SCAN+U", "program": "dft", "energy_above_hull_meV_per_atom": 23, "magnetic_order": "antiferromagnetic"}, "notes_on_the_results": {"notes": ["The plasma frequency is 3.22 eV at 8° from [101] and 2.05 across that direction, with a root mean square of 2.50. On their own k-mesh, these sums have 0.14 states per eV and atom at the Fermi level.", "The resistivity times λ is 23.9 × 10⁻¹⁶ Ω m² at 8° from [101], 53.8 at 27° from c and 54.5 along b, with a harmonic mean of 38.0.", "The remaining notes are on the crystal's structure and ground state.", "The crystal's structure is within 0.1 Å of space group P-3m1.", "The crystal's relaxation began in space group P-3m1 with 15 atoms in the primitive cell, and didn't keep that symmetry.", "The ground state's Fermi level lies about 1.2 eV above a gap of about 2.9 eV, with 4 electrons between them for every 30 atoms.", "The crystal comes out as a metal with its U, which suits insulators: a U favours moments, and an order of charges or orbitals that would open a gap can be missed."]}, "run_times": {"this_property": ["r²SCAN+U single point with band energies, 5 runs (30 atoms, 256 k-points, spin-polarised): from 2.0 min (bands at 98 k-points) to 4.0 min (bands at 722 k-points) on 16 vCPUs (AMD EPYC), summing to 15 min.", "BoltzTraP2, band interpolation and Boltzmann transport, 3 runs (30 atoms, 10 bands): from 3 s (98 irreducible k-points) to 4 s (722 irreducible k-points) on 4 vCPUs (AMD EPYC), summing to 10 s.", "Together these used 4.1 vCPU-hours."]}}